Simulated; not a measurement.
{"material": "amorphous Si₅₁Ta₃₁Hf₁₈ oxide", "family": "optical oxide films and glasses", "design": {"base": "Si", "second": "Ta", "second_percent": 31, "third": "Hf", "third_percent": 18, "fourth": null, "fourth_percent": 0}, "nominal_atomic_percent": {"Hf": 5.71, "O": 68.3, "Si": 16.16, "Ta": 9.83}, "method": "One cell of this glass, which learned potentials quenched from the melt and DFT then relaxed. One cell's values scatter about the glass's. Springs kept the hot anions from pairing. So fast a quench leaves more disorder than a real glass has, and the composition may really crystallise or unmix. VASP then calculated the cells in r²SCAN+rVV10 at one k-point, without spin. A learned potential proposes how the ions follow a strain or a field, and directions in which it slides are pinned. That can leave one cell's modulus a fifth too high. The moduli are Voigt's averages, an upper bound. Neighbours are counted within 1.32 times the cation's usual distance to its three nearest anions, and their means are over the cations. The mean bond length averages each kind of bond's median. The formation energy is from the elements' crystals and molecules, with no correction. The electrons' responses are plain r²SCAN's. The spectrum is of independent electrons on a finer mesh, with the empty bands raised by HSE06's shift. Tauc's line is fitted where α is 30,000 to 200,000 per cm, and no gap is given where it ends well below the cells' lowest transitions. The index is at 633 nm, from ε∞ in a finite field, with that spectrum's dispersion.", "check_against_measurements": {"summary": "Against measurements on dense films and bulk glasses of oxides and oxynitrides, this method's mean error, and its root-mean-square error in a change, were: density 1% low and 5% (45 cases); Young's modulus 18% low and 21% (29 cases); index 1% high and 3% (34 cases); dielectric constant κ 3% low and 37% (76 cases); Tauc gap 13% low and 23% (31 cases, and 1 with no value). Over amorphous materials of all sorts, they were 1% high and 2% for 50 bond lengths, and 1% high and 13% for 53 coordination numbers. No formation energy or thermal conductivity was compared.", "properties": {"density": {"bar": "met", "least_change_taken_as_resolved": "12%"}, "Young's modulus": {"bar": "missed, with an error in a change of 21% (23% among films), against a bar of 11% and 64% for predicting no change", "least_change_taken_as_resolved": "26%"}, "refractive index": {"bar": "missed, with an error in a change of 4.1% among films, against a bar of 3.5% and 19% for predicting no change", "least_change_taken_as_resolved": "7%"}, "dielectric constant κ": {"bar": "missed, with an error in a change of 37% (45% among films), against a bar of 15% and 90% for predicting no change", "least_change_taken_as_resolved": "57%"}, "Tauc gap": {"bar": "missed, with an error in a change of 23%, against a bar of 9% and 39% for predicting no change", "least_change_taken_as_resolved": "26%"}, "mean bond length": {"bar": "missed, with an error in a change of 2.7% among films, against a bar of 2% and 22% for predicting no change", "least_change_taken_as_resolved": "4%"}, "mean coordination number": {"bar": "missed, with an error in a change of 13% (15% among films), against a bar of 10% and 69% for predicting no change", "least_change_taken_as_resolved": "17%"}}}, "atoms_in_the_cell": {"Hf": 6, "O": 69, "Si": 16, "Ta": 10}, "density_g_per_cm3": 4.705, "youngs_modulus_gpa": 51.919, "mean_coordination": 4.625, "mean_bond_length_angstrom": 1.812, "formation_energy_ev_per_atom": -3.072, "static_dielectric_constant": 7.54, "refractive_index": 1.704, "tauc_gap_ev": 5.347, "bulk_modulus_gpa": 23.322, "shear_modulus_gpa": 22.994, "electronic_dielectric_constant": 2.83, "hse06_gap_between_levels_at_gamma_ev": 5.344, "failures": [], "structure_from_the_learned_potential": {"cubic_cell_side_angstrom": 11.746, "positions_angstrom": {"Hf": [[3.089, 9.392, 4.406], [10.584, 0.741, 4.88], [6.878, 10.408, 2.712], [4.501, 6.291, 5.271], [7.708, 5.168, 6.496], [8.226, 11.545, 11.139]], "O": [[3.429, 11.362, 8.788], [9.324, 4.074, 2.628], [6.149, 3.513, 9.654], [3.286, 7.125, 6.746], [11.142, 7.591, 3.622], [8.386, 6.49, 2.578], [11.187, 11.689, 9.055], [0.409, 1.781, 11.362], [6.019, 2.515, 0.363], [10.57, 5.298, 0.261], [2.057, 10.785, 3.592], [0.668, 6.336, 6.338], [2.199, 0.415, 6.579], [5.143, 6.385, 3.389], [4.744, 7.182, 0.85], [0.338, 4.944, 8.505], [6.411, 6.75, 6.042], [6.066, 8.698, 2.42], [3.29, 4.768, 8.412], [1.217, 1.346, 4.314], [2.572, 6.031, 4.289], [10.644, 2.639, 4.379], [11.278, 8.241, 7.354], [7.508, 10.362, 9.742], [9.643, 5.726, 6.813], [5.298, 1.023, 10.058], [6.777, 4.365, 2.063], [10.114, 11.275, 11.48], [2.626, 2.895, 6.053], [1.352, 4.336, 10.93], [1.46, 7.193, 8.77], [1.324, 9.937, 7.95], [6.336, 1.707, 4.524], [4.793, 2.633, 2.629], [7.002, 10.244, 4.755], [11.224, 11.277, 6.339], [10.984, 9.389, 9.745], [3.798, 1.091, 4.563], [10.241, 3.588, 10.345], [4.467, 4.567, 0.769], [5.318, 11.66, 2.892], [11.25, 11.63, 3.22], [2.91, 0.911, 11.088], [9.998, 6.249, 9.551], [11.626, 4.96, 3.843], [3.11, 6.208, 10.837], [7.822, 3.157, 6.762], [1.606, 0.678, 1.643], [3.474, 8.375, 2.803], [7.81, 1.583, 10.484], [4.903, 8.514, 5.067], [5.321, 2.007, 6.988], [6.582, 9.353, 7.466], [8.84, 9.45, 2.71], [8.7, 0.772, 5.361], [8.051, 5.026, 10.85], [7.197, 5.526, 8.385], [4.927, 4.588, 6.228], [11.623, 3.273, 1.86], [7.188, 0.185, 7.587], [9.055, 10.071, 7.636], [1.483, 8.387, 5.093], [7.718, 4.874, 4.528], [0.943, 10.954, 11.228], [8.477, 8.019, 5.132], [5.649, 5.932, 10.514], [3.191, 9.743, 6.547], [7.409, 11.328, 1.08], [3.329, 2.244, 8.819]], "Si": [[7.988, 4.917, 2.963], [6.776, 5.024, 9.825], [2.462, 1.438, 5.357], [9.649, 5.106, 10.686], [7.564, 10.47, 8.155], [1.478, 0.638, 0.028], [5.509, 3.543, 1.486], [11.262, 10.81, 10.465], [10.789, 3.703, 3.194], [5.069, 1.338, 3.58], [4.493, 5.943, 11.633], [6.327, 2.179, 10.563], [3.726, 0.956, 9.691], [4.857, 7.618, 2.384], [2.578, 10.91, 7.507], [1.084, 0.199, 3.079]], "Ta": [[9.284, 7.878, 3.469], [10.97, 6.344, 7.933], [2.0, 5.465, 9.483], [11.601, 3.574, 11.702], [6.675, 8.693, 5.725], [10.923, 10.172, 7.873], [7.17, 1.533, 6.22], [1.773, 8.107, 7.07], [4.009, 3.262, 7.287], [0.806, 6.45, 4.49]]}}, "structure_relaxed_by_dft": {"cubic_cell_side_angstrom": 11.609, "positions_angstrom": {"Hf": [[3.364, 9.637, 4.152], [10.423, 0.822, 4.823], [6.847, 10.346, 2.881], [4.489, 6.26, 5.213], [7.662, 5.036, 6.422], [8.11, 11.363, 11.261]], "O": [[3.436, 11.247, 8.65], [9.189, 4.054, 2.472], [6.285, 3.379, 9.377], [3.349, 7.127, 6.74], [11.033, 7.612, 3.545], [8.242, 6.452, 2.522], [10.963, 11.494, 9.059], [0.39, 1.708, 11.147], [5.977, 2.575, 0.243], [10.528, 5.285, 0.24], [1.828, 10.63, 3.53], [0.732, 6.315, 6.15], [2.028, 0.585, 6.618], [5.215, 6.344, 3.367], [4.836, 7.051, 0.82], [0.379, 4.827, 8.328], [6.405, 6.659, 6.027], [6.131, 8.645, 2.382], [3.331, 4.789, 8.302], [1.053, 1.371, 4.283], [2.656, 5.876, 4.21], [10.426, 2.74, 4.359], [11.148, 8.189, 7.131], [7.386, 10.242, 9.825], [9.588, 5.612, 6.688], [5.339, 0.946, 9.922], [6.59, 4.237, 2.121], [9.974, 10.891, 11.5], [2.503, 3.017, 5.986], [1.381, 4.246, 10.746], [1.357, 7.118, 8.569], [1.339, 9.847, 7.8], [6.21, 1.322, 4.336], [4.688, 2.286, 2.447], [6.923, 10.202, 4.906], [11.028, 11.196, 6.28], [10.933, 9.147, 9.623], [3.566, 1.112, 4.534], [10.104, 3.579, 10.181], [4.278, 4.46, 0.856], [4.81, 11.075, 3.177], [10.956, 0.0, 3.102], [2.931, 0.869, 10.973], [9.927, 6.229, 9.404], [11.506, 4.996, 3.679], [3.016, 6.199, 10.77], [7.635, 3.017, 6.65], [1.583, 0.732, 1.626], [3.547, 8.336, 2.726], [7.866, 1.489, 10.437], [4.924, 8.42, 5.033], [5.126, 1.872, 6.741], [6.412, 9.212, 7.567], [8.73, 9.466, 2.715], [8.547, 0.725, 5.248], [7.969, 5.036, 10.771], [7.188, 5.528, 8.294], [4.973, 4.526, 6.148], [11.492, 3.179, 1.818], [7.09, 0.172, 7.609], [8.887, 9.883, 7.648], [1.692, 8.306, 4.893], [7.672, 4.804, 4.465], [0.952, 10.758, 11.145], [8.426, 7.974, 5.09], [5.483, 5.637, 10.37], [3.201, 9.844, 6.292], [7.151, 11.483, 1.327], [3.384, 2.276, 8.763]], "Si": [[7.856, 4.874, 2.887], [6.744, 4.934, 9.689], [2.269, 1.542, 5.348], [9.566, 5.112, 10.554], [7.426, 10.317, 8.23], [1.476, 0.607, 0.011], [5.373, 3.409, 1.461], [11.12, 10.541, 10.418], [10.644, 3.722, 3.105], [4.83, 1.094, 3.539], [4.391, 5.809, 11.534], [6.381, 2.109, 10.377], [3.759, 0.94, 9.583], [4.926, 7.552, 2.336], [2.55, 10.872, 7.368], [0.944, 0.233, 3.009]], "Ta": [[9.183, 7.835, 3.404], [10.921, 6.284, 7.793], [1.99, 5.456, 9.338], [11.478, 3.51, 11.519], [6.645, 8.58, 5.817], [10.772, 10.044, 7.785], [6.993, 1.379, 6.136], [1.799, 8.092, 6.822], [3.964, 3.263, 7.179], [0.912, 6.458, 4.309]]}}, "run_times": ["melt and quench on the learned potential PET-MAD-S 1.6 (with VASP's single points, to correct its pressure), 4 runs (98 to 101 atoms): 5,416 to 7,381 s each on 4 vCPUs (AMD EPYC, Intel Xeon).", "r²SCAN+rVV10 relaxation in VASP, 6 runs (98 to 104 atoms): 418 to 1,033 s each on 16 vCPUs (AMD EPYC, Intel Xeon).", "r²SCAN response to a field in VASP, 4 runs (98 to 104 atoms): 1,715 to 2,877 s each on 16 vCPUs (AMD EPYC).", "r²SCAN+rVV10 force constants in VASP, 4 runs (98 to 104 atoms): 538 to 915 s each on 16 vCPUs (AMD EPYC, Intel Xeon).", "r²SCAN+rVV10 elastic constants in VASP, 6 runs (98 to 104 atoms): 867 to 1,376 s each on 16 vCPUs (AMD EPYC, Intel Xeon).", "HSE06 levels in VASP, 4 runs (98 to 104 atoms): 210 to 261 s each on 16 vCPUs (AMD EPYC, Intel Xeon).", "r²SCAN optical spectrum in VASP, 4 runs (98 to 104 atoms): 543 to 1,136 s each on 16 vCPUs (AMD EPYC, Intel Xeon).", "r²SCAN response to a field in VASP (again, by damped steps, as the Born charges had missed their sum rule), 2 runs (98 to 101 atoms): 1,416 to 3,328 s each on 16 vCPUs (AMD EPYC, Intel Xeon).", "melt and quench on the learned potential PET-MAD-S 1.6, 2 runs (104 atoms): 4,682 to 4,737 s each on 4 vCPUs (Intel Xeon)."]}